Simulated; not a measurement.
{"formula": "Cs2Rb2P2O7", "space_group": "C2/m", "property": "spin–orbit splittings at the band edges", "method": {"name": "r²SCAN with spin–orbit coupling", "program": "dft", "known_error": "In our tests on 11 semiconductors with no atom heavier than tellurium, r²SCAN's split-off energies were typically 5% under the measured ones (in Carrier and Wei, arXiv:cond-mat/0403409), while its gaps are usually too narrow, and its spin splittings have had only one test against measurement (Sakano et al., arXiv:1205.3005)."}, "notes": ["The bands, and so the gap, were made self-consistent with spin–orbit coupling, with no atom moved.", "The crystal has an inversion, which with time reversal keeps every level twofold, so no band's spins are split.", "The remaining notes are on the crystal's structure and ground state.", "The gap in r²SCAN is typically 20 to 30% too narrow, by our tests."], "values": {"r²SCAN_gap_without_the_coupling_eV": 5.32, "r²SCAN_gap_with_the_coupling_eV": 5.32, "valence_top_at": "Γ", "conduction_bottom_at": "Γ", "valence_spin_splitting_meV": 0, "valence_spin_splitting_coefficient_α_eV_Å": 0, "conduction_spin_splitting_meV": 0, "conduction_spin_splitting_coefficient_α_eV_Å": 0}, "structure": {"cell": {"a": 10.681, "b": 6.387, "c": 7.491, "beta": 105.29}, "sites": [["Cs", "4i", 0.3195, 0, 0.2929], ["Rb", "2a", 0, 0, 0], ["Rb", "2c", 0, 0, 0.5], ["P", "4i", 0.3831, 0, 0.8066], ["O", "2b", 0, 0.5, 0], ["O", "4i", 0.2546, 0, 0.8569], ["O", "8j", 0.0929, 0.3016, 0.2932]], "relaxed_in": "r²SCAN", "starting_structure": "a calculated one from the Open Quantum Materials Database"}, "ground_state": {"method": "r²SCAN", "program": "dft", "energy_above_hull_meV_per_atom": 1, "magnetic_order": "none"}, "notes_on_the_results": {"notes": ["Without the coupling, neither edge is a threefold level that lies clear of the other bands, so no split-off energy is given."]}, "run_times": {"this_property": ["r²SCAN+SOC single point with band energies (13 atoms, 36 k-points, with a search for the band edges over many further k-points): 11 s on 16 vCPUs (AMD EPYC)."]}}